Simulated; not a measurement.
{"material": "GaN with Be on 18.8% of the cation sites and compensating vacancies on 6.25% of the N sites, stress-free", "series": ["Wurtzites with 9 Be on cation sites and 3 anion vacancies, in a cell of 48 formula units, stress-free: the host changes", "GaN with 9 X on cation sites and 3 anion vacancies, in a cell of 48 formula units, stress-free: the element X changes", "GaN with 3n Be on cation sites and n anion vacancies, in a cell of 48 formula units, stress-free: the number n changes"], "method": "Plane-wave PAW DFT in our DFT code, with static nuclei, in a neutral periodic cell of 48 formula units, Ga39Be9N45. Structures were searched with the learned potential PET-MAD, which also proposed the steps, and relaxed on r²SCAN+rVV10's forces at the k-point (¼, ¼, ¼). Values in r²SCAN, PBEsol and LDA are each relaxed again in that functional, on its own lattice, and HSE06's are single points on the r²SCAN+rVV10 structures. Energies, gaps and charges are taken on four k-points that include Γ, after a search for lower electronic states, which also tries spin in the main method, and in the others if the gap is narrow. A gap is between the last filled and the first empty level there, a defect's included. The smooth cutoff is centred at 570 eV, or 510 eV in HSE06. The cell's size and c/a are free, and it keeps its hexagonal or cubic shape. The cations are in one fixed quasi-random arrangement. VASP 6.6.1 repeated the r²SCAN+rVV10 points at (¼, ¼, ¼) and 600 eV. Coordinations are Hoppe's effective ones, with their weighted bond lengths. PET-MAD tried each compensating vacancy or guest anion on each site in turn, separately in each stress-free phase. The layered structure is the wurtzite's own cell, relaxed with each column's mean buckling held at zero, so it needn't be a minimum. Rock salt and zinc blende have a quasi-random arrangement of their own. Two cells' levels are lined up by the mean electrostatic potential at their N atoms. There is no vibrational, surface or interface energy.", "known_errors": ["The checks against measurements give mean differences, for r²SCAN+rVV10 unless another method is named. Our marks were set beforehand. A value's is in brackets, and changes between compositions or stresses have to be within 50% of their size, with 80% going the right way.", "The lattice constant a, against AlScN and GaScN films: 0.8% off on 13 values (mark 1%); the changes are 31% off; 9 of 9 go the right way. This met our marks.", "The ratio c/a, against AlScN, AlBN, GaScN and ZnMgO films: 0.9% off on 20 values (mark 1.5%); the changes are 33% off; 12 of 12 go the right way. This met our marks.", "The HSE06 gap, against AlScN, AlBN, AlYN and ZnMgO films: 12% off on 13 values (mark 10%); the changes are 39% off; 7 of 8 go the right way. This missed our marks.", "The dopant's share past which rock salt is lower than wurtzite, against where it first appears in films: 33% off on 4 values (mark 25%). This missed our marks. It's 49% against 35 to 40% in AlScN, 37% against 58% in ZnMgO, and 19% against 30% in AlCrN.", "Other dopants weren't checked, nor the effects of vacancies or strain.", "VASP's r²SCAN+rVV10 differs by 1% on 7 energies (of 339 meV per formula unit on average).", "In undoped crystals, on 33 energies (of 350 meV per formula unit on average), the differences from the RPA are 3% for r²SCAN+rVV10, 5% for r²SCAN, 9% for PBEsol, 6% for LDA and 4% for HSE06.", "A doped cell's stress-free phases are searched twice, the second time harder. So a lower form may remain.", "Another quasi-random arrangement of the dopants changed 36 energies between phases by 5% on average, and 27 meV per formula unit at most."], "energy_over_the_wurtzite_phase_meV_per_formula_unit": {"layered hexagonal (held flat)": {"r²SCAN+rVV10": 406.9, "r²SCAN": 414.8, "PBEsol": 386.6, "LDA": 400.1, "HSE06": 414.1, "r²SCAN+rVV10 in VASP": 408.0, "methods_agree_on_the_sign": "yes"}, "zinc blende": {"r²SCAN+rVV10": 45.7, "r²SCAN": 46.9, "PBEsol": 41.7, "LDA": 41.6, "HSE06": 54.1, "r²SCAN+rVV10 in VASP": 46.4, "methods_agree_on_the_sign": "yes"}}, "lowest_of_these": {"r²SCAN+rVV10": "wurtzite", "r²SCAN": "wurtzite", "PBEsol": "wurtzite", "LDA": "wurtzite", "HSE06": "wurtzite", "r²SCAN+rVV10 in VASP": "wurtzite"}, "changes": {"from": "GaN, stress-free", "the layered hexagonal (held flat) phase's energy over the wurtzite phase's, in meV per formula unit": {"r²SCAN+rVV10": -83.3, "r²SCAN": -80.6, "PBEsol": -81.5, "LDA": -86.9, "HSE06": -75.6, "methods_agree_on_the_sign": "yes"}, "the zinc blende phase's energy over the wurtzite phase's, in meV per formula unit": {"r²SCAN+rVV10": 32.0, "r²SCAN": 32.9, "PBEsol": 30.1, "LDA": 30.8, "HSE06": 35.2, "methods_agree_on_the_sign": "yes"}, "the wurtzite phase's gap, in eV": {"r²SCAN+rVV10": -0.9, "r²SCAN": -0.79, "PBEsol": -0.66, "LDA": -0.89, "HSE06": -0.93, "methods_agree_on_the_sign": "yes"}, "the wurtzite phase's last filled and first empty levels, in eV": {"HSE06": [-0.03, -0.96]}}, "phases": {"wurtzite": {"search": "PET-MAD relaxed 211 starts, of which 206 kept this phase, and r²SCAN+rVV10 refined 3.", "r²SCAN+rVV10": {"a_A": 3.139, "c_A": 5.099, "c_over_a": 1.624, "mean_u": 0.3783, "least_and_most_buckling_of_a_column_A": [0.25, 0.85], "volume_per_cation_site_A3": 21.76, "by_element": {"Ga": {"coordination": 3.9, "bond_A": 1.933, "bader_charge_e": 1.65}, "Be": {"coordination": 3.2, "bond_A": 1.707, "bader_charge_e": 1.72}, "N": {"coordination": 3.7, "bond_A": 1.875, "bader_charge_e": -1.77}}}, "r²SCAN": {"a_A": 3.146, "c_A": 5.109}, "PBEsol": {"a_A": 3.144, "c_A": 5.109}, "LDA": {"a_A": 3.115, "c_A": 5.064}, "gap_eV": {"r²SCAN+rVV10": 1.47, "r²SCAN": 1.57, "PBEsol": 1.23, "LDA": 1.24, "HSE06": 2.33}, "lowest_sites_found": [{"what": "anion vacancy", "bonded_sites": ["Be", "Be", "Be", "Ga"], "nearest_dopant_A": 1.9, "nearest_vacancy_A": 5.4}, {"what": "anion vacancy", "bonded_sites": ["Be", "Be", "Ga", "Ga"], "nearest_dopant_A": 1.9, "nearest_vacancy_A": 5.4}, {"what": "anion vacancy", "bonded_sites": ["Be", "Be", "Ga", "Ga"], "nearest_dopant_A": 1.9, "nearest_vacancy_A": 5.4}]}, "layered hexagonal (held flat)": {"r²SCAN+rVV10": {"a_A": 3.274, "c_A": 4.546, "c_over_a": 1.389, "mean_u": 0.5, "least_and_most_buckling_of_a_column_A": [0.0, 0.0], "volume_per_cation_site_A3": 21.1, "by_element": {"Ga": {"coordination": 3.8, "bond_A": 1.951, "bader_charge_e": 1.69}, "Be": {"coordination": 2.9, "bond_A": 1.72, "bader_charge_e": 1.73}, "N": {"coordination": 3.5, "bond_A": 1.888, "bader_charge_e": -1.81}}}, "r²SCAN": {"a_A": 3.275, "c_A": 4.589}, "PBEsol": {"a_A": 3.28, "c_A": 4.547}, "LDA": {"a_A": 3.252, "c_A": 4.501}, "gap_eV": {"r²SCAN+rVV10": 1.35, "r²SCAN": 1.4, "PBEsol": 1.01, "LDA": 1.12, "HSE06": 2.13}, "last_filled_and_first_empty_levels'_shifts_from_the_wurtzite_phase_eV": {"HSE06": [0.32, 0.13]}}, "rock salt": {"search": "PET-MAD relaxed 483 starts, of which 0 kept this phase, and r²SCAN+rVV10 refined 2.", "not_found": "In r²SCAN+rVV10 it distorted past our own limit of 0.40 Å rms. It ended 0.81 Å rms from that lattice's sites. That end lies at +531.0 meV per formula unit from the wurtzite phase."}, "zinc blende": {"search": "PET-MAD relaxed 211 starts, of which 211 kept this phase, and r²SCAN+rVV10 refined 13.", "r²SCAN+rVV10": {"a_A": 4.429, "volume_per_cation_site_A3": 21.72, "by_element": {"Ga": {"coordination": 3.8, "bond_A": 1.93, "bader_charge_e": 1.62}, "Be": {"coordination": 3.3, "bond_A": 1.727, "bader_charge_e": 1.72}, "N": {"coordination": 3.8, "bond_A": 1.882, "bader_charge_e": -1.75}}}, "r²SCAN": {"a_A": 4.439}, "PBEsol": {"a_A": 4.436}, "LDA": {"a_A": 4.396}, "gap_eV": {"r²SCAN+rVV10": 1.43, "r²SCAN": 1.52, "PBEsol": 1.17, "LDA": 1.21, "HSE06": 2.27}, "last_filled_and_first_empty_levels'_shifts_from_the_wurtzite_phase_eV": {"HSE06": [-0.06, -0.12]}, "lowest_sites_found": [{"what": "anion vacancy", "bonded_sites": ["Be", "Be", "Ga", "Ga"], "nearest_dopant_A": 1.9, "nearest_vacancy_A": 4.4}, {"what": "anion vacancy", "bonded_sites": ["Be", "Be", "Ga", "Ga"], "nearest_dopant_A": 1.9, "nearest_vacancy_A": 4.4}, {"what": "anion vacancy", "bonded_sites": ["Be", "Be", "Ga", "Ga"], "nearest_dopant_A": 1.9, "nearest_vacancy_A": 5.4}]}}, "r²SCAN+rVV10_structure_of_the_wurtzite_phase": {"cell_A": [[9.418, 0.0, 0.0], [0.0, 10.875, 0.0], [0.0, 0.0, 10.197]], "fractional_positions": {"Ga": "0.0015 0.9979 0.0017; 0.1704 0.2464 0.0036; 0.0025 0.1663 0.2523; 0.1669 0.4222 0.2499; 0.0090 0.9971 0.5007; 0.1750 0.2504 0.4966; 0.9989 0.1612 0.7509; 0.1359 0.4023 0.7596; 0.9949 0.5045 0.0100; 0.1712 0.7537 0.0074; 0.9980 0.6669 0.2547; 0.1744 0.9105 0.2547; 0.0051 0.5020 0.4942; 0.1778 0.7481 0.5019; 0.0043 0.6711 0.7543; 0.1716 0.9169 0.7526; 0.4995 0.2386 0.9980; 0.3349 0.1587 0.2535; 0.4676 0.4073 0.2582; 0.4953 0.2502 0.5045; 0.3373 0.1636 0.7530; 0.3340 0.5012 0.9901; 0.4953 0.7175 0.0270; 0.4985 0.9190 0.2469; 0.4891 0.7416 0.4856; 0.4916 0.9160 0.6890; 0.8342 0.2508 0.0068; 0.6715 0.1712 0.2500; 0.6662 0.0018 0.4923; 0.8346 0.2509 0.4977; 0.6663 0.1632 0.7556; 0.8295 0.4156 0.7414; 0.6622 0.4958 0.9538; 0.8280 0.7541 0.0097; 0.8326 0.9169 0.2497; 0.6628 0.5003 0.4909; 0.8320 0.7505 0.5006; 0.6548 0.6668 0.7434; 0.8280 0.9151 0.7572", "Be": "0.2945 0.0172 0.0151; 0.3286 0.0019 0.4950; 0.5340 0.3925 0.7568; 0.3301 0.6660 0.2560; 0.3309 0.5052 0.4537; 0.3335 0.7085 0.7654; 0.7064 0.0202 0.0191; 0.8733 0.3979 0.2686; 0.6657 0.7062 0.2703", "N": "0.0036 0.9982 0.1912; 0.1715 0.2521 0.1917; 0.0036 0.1672 0.4414; 0.1803 0.4220 0.4421; 0.9984 0.9949 0.6925; 0.1693 0.2491 0.6887; 0.0005 0.1677 0.9408; 0.1634 0.4174 0.9402; 0.9890 0.4948 0.1975; 0.1759 0.7415 0.1950; 0.0021 0.6707 0.4441; 0.1804 0.9189 0.4434; 0.9982 0.5029 0.6866; 0.1793 0.7447 0.6961; 0.9980 0.6708 0.9453; 0.1775 0.9222 0.9438; 0.3334 0.9986 0.1735; 0.5021 0.2531 0.1866; 0.3360 0.1561 0.4415; 0.4858 0.4216 0.4406; 0.3264 0.0049 0.6747; 0.5013 0.2569 0.6950; 0.3320 0.1526 0.9428; 0.4956 0.4079 0.9216; 0.3355 0.5126 0.1807; 0.5034 0.7422 0.2053; 0.3293 0.6530 0.4273; 0.4903 0.9197 0.4437; 0.4838 0.7434 0.6866; 0.3358 0.6716 0.9265; 0.6690 0.0044 0.1798; 0.8375 0.2631 0.1955; 0.6652 0.1706 0.4387; 0.8354 0.4173 0.4291; 0.6654 0.9993 0.6866; 0.8336 0.2476 0.6888; 0.6712 0.1557 0.9460; 0.8348 0.4163 0.9360; 0.8200 0.7443 0.1977; 0.6663 0.6683 0.4299; 0.8356 0.9186 0.4393; 0.6524 0.4928 0.6907; 0.8289 0.7475 0.6926; 0.6627 0.6677 0.9394; 0.8215 0.9224 0.9475"}}, "run_times": ["one phase's search with PET-MAD, and its r²SCAN+rVV10 relaxations in our DFT code, 6 runs (93 atoms): 370 to 6,128 s each on 8 vCPUs (AMD EPYC, Intel Xeon).", "one route's r²SCAN+rVV10 relaxations and elastic bands in our DFT code, with starts and steps from PET-MAD (93 atoms): 1,433 s on 8 vCPUs (Intel Xeon).", "r²SCAN+rVV10 single points in our DFT code, with a search for lower electronic states and Bader charges (93 atoms): 577 s on 8 vCPUs (Intel Xeon).", "the phases, bands and saddle relaxed again in r²SCAN, in our DFT code, with steps from PET-MAD (93 atoms): 1,106 s on 8 vCPUs (Intel Xeon).", "r²SCAN single points in our DFT code, with a search for lower electronic states (93 atoms): 121 s on 8 vCPUs (Intel Xeon).", "the phases, bands and saddle relaxed again in PBEsol, in our DFT code, with steps from PET-MAD (93 atoms): 300 s on 8 vCPUs (Intel Xeon).", "PBEsol single points in our DFT code, with a search for lower electronic states (93 atoms): 86 s on 8 vCPUs (Intel Xeon).", "the phases, bands and saddle relaxed again in LDA, in our DFT code, with steps from PET-MAD (93 atoms): 403 s on 8 vCPUs (Intel Xeon).", "LDA single points in our DFT code, with a search for lower electronic states (93 atoms): 202 s on 8 vCPUs (Intel Xeon).", "HSE06 single points in our DFT code, with a search for lower electronic states (93 atoms): 2,216 s on 16 vCPUs (Intel Xeon)."]}